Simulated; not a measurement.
{"formula": "Rb11O5Br", "space_group": "C2/m", "property": "band gap", "method": {"name": "HSE06, without phonons or spin–orbit coupling, but for the values that name the coupling", "program": "dft", "known_error": "In our tests on 150 semiconductors to which it gave 1 to 4 eV, HSE06 missed the measured gap by 0.3 eV on average, and was up to about 1 eV too narrow in ionic ones."}, "notes": ["Coordinates of k are in the reciprocal axes of the conventional cell."], "caution": "The crystal's structure or ground state is in some doubt; see the notes after the results.", "structure": {"cell": {"a": 10.98, "b": 12.835, "c": 7.219, "beta": 111.63}, "sites": [["Rb", "2a", 0, 0, 0], ["Rb", "4i", 0.3211, 0, 0.1466], ["Rb", "8j", 0.0814, 0.2269, 0.8153], ["Rb", "8j", 0.1996, 0.3716, 0.4333], ["O", "2d", 0, 0.5, 0.5], ["O", "8j", 0.1835, 0.1814, 0.1969], ["Br", "2c", 0, 0, 0.5]], "relaxed_in": "r²SCAN+rVV10", "starting_structure": "a calculated one from the Alexandria database"}, "values": {"band_gap_eV": 1.58, "gap_type": "indirect", "valence_top_at": "zone-boundary point k = (1, 0, −0.5)", "conduction_bottom_at": "Γ", "least_direct_gap_eV": 1.68, "least_direct_gap_at": "Γ", "band_gap_with_spin_orbit_eV": 1.58}, "ground_state": {"method": "r²SCAN+rVV10", "program": "dft", "energy_above_hull_meV_per_atom": 73, "band_gap_eV": 0.72, "magnetic_order": "none"}, "notes_on_the_results": {"notes": ["Spin–orbit coupling doesn't change the gap in r²SCAN on this structure, and so is taken not to change HSE06's.", "The remaining notes are on the crystal's structure and ground state.", "The crystal's relaxation moved far from the starting structure."]}, "run_times": {"this_property": ["HSE06 single point with band energies (17 atoms, 36 k-points, bands at 5 k-points): 24 s on 32 vCPUs (Intel Xeon).", "r²SCAN single point (17 atoms, 24 k-points): 23 s on 4 vCPUs (Intel Xeon).", "r²SCAN single point (17 atoms, 80 k-points): 8 s on 16 vCPUs (Intel Xeon).", "r²SCAN single point with band energies, 2 runs (17 atoms, 60 k-points): 16 s (bands at 26 k-points) and 22 s (bands at 105 k-points) on 16 vCPUs (Intel Xeon).", "r²SCAN+SOC single point with band energies (17 atoms, 36 k-points, with a search for the band edges over many further k-points): 26 s on 16 vCPUs (Intel Xeon).", "Together these used 34 vCPU-minutes.", "Of these, the runs added for a study of the band edges with spin–orbit coupling (methods run: r²SCAN, r²SCAN+SOC) used 21 vCPU-minutes.", "A calculation may also rest on runs that weren't added for it."]}}